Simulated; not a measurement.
{"formula": "MnVO3", "space_group": "Pnma", "property": "a calculation that gave no result", "of": {"calculation": "magnetocrystalline anisotropy", "settings": {"functional": "r2SCAN", "self-consistent": false}}, "method": {"name": "magnetocrystalline anisotropy, for the crystal as relaxed in r²SCAN+U (U = 1.7 eV on Mn and 1 eV on V)", "program": "dft"}, "notes": ["The remaining notes are on the crystal's structure and ground state.", "A real form can lie above another if it is made at high pressure or temperature. DFT can also misrank two forms, as r²SCAN puts rutile above anatase, and hcp Co above bcc.", "In our tests on oxides, the gap in r²SCAN with a U missed measured ones by 0.5 eV on average, and was about as often too wide as too narrow.", "r²SCAN+U can choose the wrong magnetic order, or give one to a crystal that really has none."], "caution": "The crystal's structure or ground state is in some doubt; see the notes after the results.", "structure": {"cell": {"a": 5.212, "b": 7.501, "c": 5.118}, "sites": [["Mn", "4c", 0.0483, 0.25, 0.4932], ["V", "4a", 0, 0, 0], ["O", "4c", 0.4509, 0.25, 0.61], ["O", "8d", 0.2023, 0.5574, 0.6798]], "relaxed_in": "r²SCAN+U (U = 1.7 eV on Mn and 1 eV on V)", "starting_structure": "a calculated one from the Materials Project"}, "ground_state": {"method": "r²SCAN+U", "program": "dft", "energy_above_hull_meV_per_atom": 57, "magnetic_order": "antiferromagnetic"}, "notes_on_the_results": {"notes": ["The anisotropy is not settled, since the spins' response to spin–orbit coupling comes out unstable. An unstable response may be the method's fault, or the calculated collinear order may be no minimum.", "The remaining notes are on the crystal's structure and ground state.", "Another structure of this formula, one from OQMD in space group P-1, lies 46 meV per atom below the crystal.", "In its magnetic order, a distortion shifts atoms by up to 0.07 Å, which is averaged out in the structure that is given."]}, "run_times": {"this_calculation": ["r²SCAN single point with force-theorem magnetic anisotropy, stopped by an error, 3 runs (20 atoms, 90 k-points, spin-polarised): 66 s to 1.7 min each on 16 vCPUs (AMD EPYC), summing to 4.0 min."]}}